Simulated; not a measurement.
{"formula": "Bi2SiO5", "space_group": "C2/c", "property": "relaxed structure and formation energy", "method": {"name": "r²SCAN", "program": "dft", "known_error": "On oxides and halides in our tests, it missed measured formation enthalpies by 0.07 eV per atom and volumes by 1% on average. Its competing phases and elements may have used any of our builds. Put on one zero, their energies agreed within 0.13 meV per atom in nine of ten, but about one magnetic run in fifty ended in another state."}, "notes": ["A learned potential took the relaxation's first steps, and DFT finished it. No distortion of lower symmetry was looked for, except any that an order of spins or orbitals brings, so the crystal may be unstable against one.", "The values with spin–orbit coupling rest on a further run, with no atom moved. All the others leave it out. In our tests on four compounds of Pb, formation energies lay 0.12 eV per atom below measured enthalpies on average without the coupling, and 0.03 below with it.", "The hull is built from a list of measured and predicted phases of these elements, in the same method. Most of those were relaxed by a learned potential and then loosely by DFT, which in a few left the potential's cell as it was.", "Without spin–orbit coupling, which lowers free atoms of Tl, Pb, Bi and Po, the cohesive energy is too high.", "A label such as Bi1 counts that element's sites, in the structure's order.", "The formation energy is relative to rhombohedral Bi, diamond Si and O₂ molecules.", "With spin–orbit coupling a gap in r²SCAN is usually too narrow, so it needn't be nearer the real one than the gap without."], "caution": "Some of these results are doubtful; see the notes after them.", "values": {"formation_energy_eV_per_atom": -1.947, "energy_above_hull_meV_per_atom": 49, "cohesive_energy_eV_per_atom": 4.88, "band_gap_eV": 3.47, "gap_is_direct": false, "least_direct_gap_eV": 3.53, "density_g_per_cm3": 7.43, "volume_Å3_per_atom": 14.7, "magnetic_order": "none", "formation_energy_with_spin_orbit_eV_per_atom": -1.818, "band_gap_with_spin_orbit_eV": 2.99, "least_direct_gap_with_spin_orbit_eV": 3.05, "dimensions_of_bonding": 3, "is_polar": false, "nearest_neighbours_Å": {"Si–O": 1.62, "Bi–O": 2.21}, "neighbours": {"Bi1": "6 O at 2.21 to 2.70 Å [2 more O at 3.08 to 3.17 Å]", "Bi2": "7 O (6 at 2.22 to 2.54 and 1 at 3.02 Å) [1 more O at 3.53 Å]", "Si": "4 O (1 at 1.62, 1 at 1.63 and 2 at 1.64 Å) [SiO₄ tetrahedron]", "O1": "4 Bi (2 at 2.26, 1 at 2.39 and 1 at 2.51 Å)", "O2": "1 Si at 1.62 Å and 3 Bi (1 at 2.37, 1 at 2.70 and 1 at 3.02 Å)", "O3 and O5": "1 Si at 1.63 to 1.64 Å and 2 Bi (1 at 2.21 to 2.22 and 1 at 2.52 to 2.57 Å)", "O4": "1 Si at 1.64 Å and 2 Bi at 2.29 and 2.54 Å"}, "shortest_distances_of_other_pairs_Å": {"Bi–Si": 3.32, "Bi–Bi": 3.52}, "lowest_mixture_of_other_formulas": [{"formula": "Bi4Si3O12", "space_group": "I-43d", "share_of_atoms": 0.742, "formation_energy_eV_per_atom": -2.179, "structure_is_from": "the Materials Project"}, {"formula": "Bi12SiO20", "space_group": "I23", "share_of_atoms": 0.258, "formation_energy_eV_per_atom": -1.469, "structure_is_from": "the Materials Project"}], "energy_above_that_mixture_meV_per_atom": 49}, "structure": {"cell": {"a": 14.447, "b": 6.884, "c": 11.095, "beta": 121.52}, "sites": [["Bi", "8f", 0.0471, 0.2461, 0.4877], ["Bi", "8f", 0.1474, 0.109, 0.8406], ["Si", "8f", 0.1802, 0.4176, 0.3211], ["O", "8f", 0.0208, 0.0788, 0.9004], ["O", "8f", 0.0987, 0.5223, 0.1707], ["O", "8f", 0.1269, 0.2117, 0.3286], ["O", "8f", 0.1932, 0.4461, 0.9505], ["O", "8f", 0.1998, 0.1151, 0.6569]], "relaxed_in": "r²SCAN", "before_relaxation": {"source": "a calculated one from the Alexandria database", "space_group": "C2/c", "cell": {"a": 14.966, "b": 7.057, "c": 11.079, "beta": 122.62}, "sites": [["Bi", "8f", 0.0425, 0.2501, 0.4809], ["Bi", "8f", 0.1469, 0.1051, 0.843], ["Si", "8f", 0.1818, 0.4107, 0.3033], ["O", "8f", 0.0149, 0.0959, 0.8948], ["O", "8f", 0.0971, 0.4879, 0.1383], ["O", "8f", 0.1257, 0.2201, 0.3213], ["O", "8f", 0.1975, 0.4308, 0.9223], ["O", "8f", 0.2025, 0.1379, 0.6743]]}}, "notes_on_the_results": {"notes": ["The crystal's relaxation moved far from the starting structure.", "Through its 6 O, Bi1 shares a face with 1 Bi, edges with 3 Bi, and corners with 3 Bi (Bi–O–Bi 112 to 148°) and 4 Si. Through its 7 O, Bi2 shares a face with 1 Bi, edges with 3 Bi and 1 Si, and corners with 3 Bi and 3 Si. Through its 4 O, Si shares an edge with 1 Bi, and corners with 7 Bi.", "Another structure of this formula, one from the Materials Project in space group Cmc2_1, lies 38 meV per atom below the crystal. That structure has a formation energy of −1.985 eV per atom and 14.0 Å³ per atom, and is listed with 16 atoms in its primitive cell. On its own mesh of k-points, that structure's gap is 3.3 eV in r²SCAN. The Materials Project or the COD lists a sample in that space group.", "No moments survive from a start with parallel spins.", "The band gap is indirect, from a point near k = (0, 0.27, 0) to the zone-boundary point k = (0.5, 0.5, −0.5). The least direct gap lies at the zone-boundary point k = (0.5, 0.5, −0.5). Here k is in the reciprocal axes of the conventional cell.", "Without spin–orbit coupling, a wide gap in r²SCAN of an oxide of Bi is typically within about 10% of the measured edge of absorption."]}, "run_times": {"relaxation_and_ground_state": ["The learned potential PET-MAD, first guess at the structure, which DFT may not use (32 atoms): 17 s on 4 vCPUs (AMD EPYC).", "r²SCAN single point, 2 runs (32 atoms): 10 s (24 k-points, spin-polarised) and 13 s (100 k-points) on 16 vCPUs (AMD EPYC).", "r²SCAN single point (32 atoms, 12 k-points): 13 s on 4 vCPUs (AMD EPYC).", "r²SCAN relaxation (32 atoms, 24 k-points, 10 steps): 22 s on 16 vCPUs (AMD EPYC).", "r²SCAN single point with band energies, 3 runs (32 atoms, 24 k-points): from 10 s (bands at 30 k-points) to 28 s (bands at 31 k-points) on 16 vCPUs, summing to 59 s.", "r²SCAN+SOC single point with band energies, 2 runs (32 atoms, 12 k-points): 27 s (bands at 12 k-points) and 40 s (with a search for the band edges over many further k-points) on 16 vCPUs (AMD EPYC).", "Together these used 48 vCPU-minutes."]}}